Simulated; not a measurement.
{"series": "cyclo[CCCH2CCHCHCHCH]*, on the clean faces of conductors", "what_changes": "the face", "about": "These values are gathered from the members' own records, and the series may have further members that aren't given here. A pair of members is compared in the methods that have both. The methods disagree on it if two put it in opposite orders, each by more than any stated margin, and it's otherwise too close to tell if one is within that margin. Signs are counted likewise. A percentage is null where the mean size is within the margin. Agreement between methods doesn't show that they're right.", "quantities": [{"quantity": "the energy of 8 CH4(g) → cyclo[CCCH2CCHCHCHCH]* + 13 H2(g), in eV", "methods_and_checks": ["Plane-wave PAW DFT. rev-vdW-DF2 made the structures and vibrations, from starts that learned potentials proposed, and r²SCAN+rVV10, optB88-vdW and RPBE are single points on those structures. optB88-vdW is close kin to rev-vdW-DF2, so their agreement shows little, and RPBE has no dispersion, so it binds large fragments too weakly. A star marks what is adsorbed. Each fragment is alone in its cell on a clean face, where a film that grows is crowded and rough. Energies are electronic, with no zero-point energy unless they say so. Against 9 binding energies of H, O and small molecules on Ru, Rh and Ir, derived from measurements, the mean absolute error was 0.33 eV (29% of the mean size) in rev-vdW-DF2, 0.49 (43%) in r²SCAN+rVV10, 0.33 (29%) in optB88-vdW and 0.29 (25%) in RPBE. In rev-vdW-DF2, all of them were too strong. RPBE's error is mostly that of NH₃ and two alkanes, which it binds too weakly or not at all. In rev-vdW-DF2, 7 differences between them of over 0.2 eV (0.61 on average) were 25% off, and 100% had the right sign. So rev-vdW-DF2 missed our pass mark (0.2 eV and 25%, with differences under 50% off and 85% right in sign). Trends between faces are barely tested. No measured case had a halogen, a precursor or a large ligand, or was on Mo or a compound."], "members": [{"member": "IrAl(110)", "rev-vdW-DF2": 9.56, "r²SCAN+rVV10": 10.59, "optB88-vdW": 9.71, "RPBE": 12.16}, {"member": "PtSi(011)", "rev-vdW-DF2": 10.03, "r²SCAN+rVV10": 11.07, "optB88-vdW": 9.9, "RPBE": 12.3}, {"member": "θ-CuAl₂(101)", "rev-vdW-DF2": 10.41, "r²SCAN+rVV10": 11.51, "optB88-vdW": 10.24, "RPBE": 12.57}], "agreement": {"margin": 0.05, "all methods but RPBE": {"on_each_member's_sign": {"agree": 3, "disagree": 0}, "on_each_pair's_order": {"agree": 3, "disagree": 0}}, "all methods": {"on_each_member's_sign": {"agree": 3, "disagree": 0}, "on_each_pair's_order": {"agree": 3, "disagree": 0}}, "r²SCAN+rVV10 against rev-vdW-DF2": {"on_each_member's_sign": {"agree": 3, "disagree": 0}, "on_each_pair's_order": {"agree": 3, "disagree": 0}, "mean_difference": 1.06, "mean_absolute_difference_as_percent_of_the_mean_size": 10.6, "mean_absolute_difference_in_changes_between_members_as_percent_of_their_mean_size": 8.2}, "optB88-vdW against rev-vdW-DF2": {"on_each_member's_sign": {"agree": 3, "disagree": 0}, "on_each_pair's_order": {"agree": 3, "disagree": 0}, "mean_difference": -0.05, "mean_absolute_difference_as_percent_of_the_mean_size": 1.5, "mean_absolute_difference_in_changes_between_members_as_percent_of_their_mean_size": 37.6}, "RPBE against rev-vdW-DF2": {"on_each_member's_sign": {"agree": 3, "disagree": 0}, "on_each_pair's_order": {"agree": 3, "disagree": 0}, "mean_difference": 2.34, "mean_absolute_difference_as_percent_of_the_mean_size": 23.4, "mean_absolute_difference_in_changes_between_members_as_percent_of_their_mean_size": 51.8}}}]}